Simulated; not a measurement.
{"formula": "Ti3PoCl7", "space_group": "P3m1", "property": "electric field gradients and quadrupole couplings", "method": {"name": "r²SCAN+U+rVV10 (U = 1.4 eV on Ti)", "program": "dft", "known_error": "In our tests on 74 crystals, none a known magnet or with a U, 83 quadrupole couplings lay typically 10% from the measured ones, but small ones can be far off, and in four salts with nearly degenerate d orbitals Fe's Mössbauer splittings were mostly 1.6 to 3 times too large."}, "notes": ["The gradients are for atoms at rest. Vzz is the tensor's principal value of largest size. A coupling is the size of eQVzz/h, for the isotope's tabulated quadrupole moment Q (Stone, IAEA, INDC(NDS)-0833, 2021). A site's number counts its element's sites in the structure's order.", "Spin–orbit coupling is left out, which can move the gradients at and beside Po. In our tests it moved some heavy elements' by next to nothing, and Bi's in Bi₂Se₃ by over half.", "We haven't compared a gradient at Po with measurement, so the known error doesn't cover it.", "The gradients are those of the magnetic state, whose order, uneven filling of the orbitals or slight distortion can give a site a gradient or an asymmetry that the structure's symmetry forbids. Where it makes a site's atoms differ, the largest is given. An NQR line leaves out the hyperfine field of that order, which would split it.", "The remaining notes are on the crystal's structure and ground state.", "Nearly all the compounds of Po from which the hull is built are copies of like elements' compounds, so a missing competing phase is likelier than usual.", "Without spin–orbit coupling, the gap in r²SCAN+U+rVV10 of a compound of Pb, Bi or Po can be far wider than the real one, as it is in PbTe and Bi₂Te₃.", "With spin–orbit coupling a gap in r²SCAN+U+rVV10 is usually too narrow, so it needn't be nearer the real one than the gap without.", "r²SCAN+U+rVV10 can choose the wrong magnetic order, or give one to a crystal that really has none.", "A U can give moments to a compound with one d electron that really has none, as it does the metal SrVO₃, and VO₂, whose ions really pair."], "caution": "The crystal's structure or ground state is in some doubt; see the notes after the results.", "structure": {"cell": {"a": 7.252, "c": 6.365}, "sites": [["Ti", "3d", 0.1631, 0.8369, 0], ["Po", "1a", 0, 0, 0.3049], ["Cl", "1b", "1/3", "2/3", 0.766], ["Cl", "3d", 0.4921, 0.5079, 0.2017], ["Cl", "3d", 0.8387, 0.1613, 0.7885]], "relaxed_in": "r²SCAN+U+rVV10 (U = 1.4 eV on Ti)", "starting_structure": "a guess, made by putting other elements into another crystal's structure, with its cell estimated from like compounds, by learned potentials and a fit to DFT's volumes"}, "values": {"sites": {"Ti": {"Vzz_1e21_V_per_m2": 6.93, "asymmetry": 0.19, "isotope": "49Ti", "quadrupole_coupling_size_MHz": 41.4, "highest_NQR_line_MHz": 8.83}, "Po": {"Vzz_1e21_V_per_m2": -9.85, "asymmetry": 0.0}, "Cl1": {"Vzz_1e21_V_per_m2": -2.8, "asymmetry": 0.0, "Vzz_axis": "along c", "isotope": "35Cl", "quadrupole_coupling_size_MHz": 5.53, "highest_NQR_line_MHz": 2.77}, "Cl2": {"Vzz_1e21_V_per_m2": -7.74, "asymmetry": 0.64, "Vzz_axis": "at 87° to its shortest bond (to Ti)", "isotope": "35Cl", "quadrupole_coupling_size_MHz": 15.3, "highest_NQR_line_MHz": 8.15}, "Cl3": {"Vzz_1e21_V_per_m2": -7.52, "asymmetry": 0.37, "Vzz_axis": "at 87° to its shortest bond (to Ti)", "isotope": "35Cl", "quadrupole_coupling_size_MHz": 14.9, "highest_NQR_line_MHz": 7.6}}}, "ground_state": {"method": "r²SCAN+U+rVV10", "program": "dft", "energy_above_hull_meV_per_atom": 65, "magnetic_order": "ferromagnetic", "kind_of_order_is_decided_in_this_method": false}, "notes_on_the_results": {"notes": ["By Löwdin's projections, Cl1's p orbital along the axis of Vzz holds 1.86 electrons, and the two across it 1.82 each on average; Cl2's p orbital along the axis of Vzz holds 1.89 electrons, and the two across it 1.78 each on average; Cl3's p orbital along the axis of Vzz holds 1.89 electrons, and the two across it 1.78 each on average. These counts move charge from anions to cations, so they compare only between sites with like neighbours, and to about 0.03 electron. In our tests an imbalance of under 0.2 electron followed the gradient poorly.", "The remaining notes are on the crystal's structure and ground state.", "The magnetic order is undecided, since the lowest states are too close to rank with confidence.", "The gap depends on the order: in r²SCAN+U+rVV10 and on the same k-points, another state, with opposed spins and no net moment, has a gap that is 0.07 eV wider.", "The electrons with a U may settle in several states, and this is the lowest that a search found in this cell."]}, "run_times": {"this_property": ["r²SCAN+U+rVV10 single point with electric field gradients (11 atoms, 150 k-points, spin-polarised): 56 s on 16 vCPUs (Intel Xeon).", "r²SCAN+U+rVV10 single point (11 atoms, 150 k-points, spin-polarised): 53 s on 16 vCPUs (Intel Xeon).", "Together these used 29 vCPU-minutes."]}}